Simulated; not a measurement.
{"formula": "AgVO3", "space_group": "P2_1/m", "property": "Bader charges", "method": {"name": "r²SCAN, with Bader's analysis of the density", "program": "our DFT code", "known_error": "In our tests on over 100 crystals, our DFT code's and VASP's mean charges of an element differed by 0.01 e in the median, and by about 0.3 e at most, in perchlorates, where our DFT code's match a calculation with all the electrons."}, "notes": ["Sites are numbered by element in the order of the structure's list, and are given only where an element's atoms differ by 0.05 e or more.", "A Bader charge is not an oxidation state: in a salt it's usually smaller, and in an alloy it also counts how the atoms share the space.", "Our own script averages the atoms' charges, and gives any maximum of the density on a bond between two like atoms of a non-metal or metalloid to those atoms.", "The remaining notes are on the crystal's structure and ground state.", "r²SCAN puts Cu's and Ag's filled d levels too high, so such a compound's gap is typically 0.8 to 1.5 eV too narrow, and can close."], "structure": {"cell": {"a": 5.648, "b": 3.612, "c": 7.625, "beta": 107.59}, "sites": [["Ag", "2e", 0.1247, 0.25, 0.3479], ["V", "2e", 0.4479, 0.25, 0.8265], ["O", "2e", 0.1611, 0.25, 0.6776], ["O", "2e", 0.5315, 0.25, 0.0999], ["O", "2e", 0.6558, 0.25, 0.7124]], "relaxed_in": "r²SCAN", "starting_structure": "a calculated one from the Open Quantum Materials Database"}, "values": {"mean_charges_e": {"Ag": 0.82, "V": 2.27, "O": -1.03}, "charges_of_unlike_sites_e": {"O1": -0.98, "O2": -1.16, "O3": -0.95}, "mean_basin_volumes_Å3": {"Ag": 20.2, "V": 7.3, "O": 14.8}}, "ground_state": {"method": "r²SCAN", "program": "our DFT code", "energy_above_hull_meV_per_atom": 7, "magnetic_order": "none"}, "notes_on_the_results": {"notes": ["The basins leave out 3% of the cell, where the density is under 0.001 electrons per bohr³.", "The remaining notes are on the crystal's structure and ground state.", "The crystal lies 7 meV per atom above another structure of this formula, one from the Materials Project in space group Cm."]}, "run_times": {"this_property": ["Our DFT code, r²SCAN single point with Bader charges (10 atoms, 240 k-points): 22 s on 4 vCPUs (AMD EPYC)."]}}